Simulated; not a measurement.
{"formula": "ZnTa2O6", "space_group": "Imm2", "property": "infrared spectrum", "method": {"name": "r²SCAN, from the harmonic vibrations at Γ and the Born charges", "program": "dft", "known_error": "In our tests of r²SCAN on 200 measured infrared and Raman lines of 41 crystals, half of the frequencies were within 1.6% and nine in ten within 7%, soft ones worst, but no intensity was compared with a measurement."}, "notes": ["By symmetry, the optical modes are 4A2, seen in Raman spectra alone; and 7A1 + 6B1 + 7B2, seen in both Raman and infrared spectra.", "Only a few kinds of bond are examined in naming a mode's motion, so it may also stretch others.", "The lines are at their harmonic, transverse frequencies. Stability away from Γ wasn't calculated. Intensities are areas, averaged over directions and for a mole of the formula as it's written. A relative one has the largest as 100, and is null where symmetry forbids the line. Brackets give the direction of the field that is absorbed. Only the main shares of the kinetic energy are given.", "The values leave out spin–orbit coupling.", "The remaining notes are on the crystal's structure and ground state.", "In a wide-gap oxide of Ti, V, Nb, Ta, Mo or W, the gap in r²SCAN is typically 0 to 15% below the measured edge of absorption, by our tests."], "caution": "Some of these results are doubtful; see the notes after them.", "values": {"infrared_active_lines": 20, "strongest_line_cm-1": 548, "its_intensity_km_per_mol": 2148, "total_intensity_km_per_mol": 15884, "highest_polar_longitudinal_frequency_cm-1": 953, "lines": [{"frequency_cm-1": 81, "symmetry": "B2 (∥ b)", "relative_intensity": 80, "raman_active": true, "kinetic_energy": "Ta 54%, O 34%"}, {"frequency_cm-1": 83, "symmetry": "A2", "relative_intensity": null, "raman_active": true, "kinetic_energy": "O 100%"}, {"frequency_cm-1": 131, "symmetry": "B1 (∥ a)", "relative_intensity": 62, "raman_active": true, "kinetic_energy": "Zn 59%, O 41%"}, {"frequency_cm-1": 145, "symmetry": "B1 (∥ a)", "relative_intensity": 81, "raman_active": true, "kinetic_energy": "O 47%, Ta 28%, Zn 25%"}, {"frequency_cm-1": 167, "symmetry": "A1 (∥ c)", "relative_intensity": 18, "raman_active": true, "kinetic_energy": "Ta 63%, Zn 21%, O 16%"}, {"frequency_cm-1": 181, "symmetry": "B2 (∥ b)", "relative_intensity": 57, "raman_active": true, "kinetic_energy": "Zn 71%, O 28%", "motion": "stretches Zn–O"}, {"frequency_cm-1": 220, "symmetry": "A1 (∥ c)", "relative_intensity": 0, "raman_active": true, "kinetic_energy": "Zn 51%, Ta 34%, O 15%"}, {"frequency_cm-1": 228, "symmetry": "A2", "relative_intensity": null, "raman_active": true, "kinetic_energy": "Ta 63%, O 37%"}, {"frequency_cm-1": 272, "symmetry": "B1 (∥ a)", "relative_intensity": 6, "raman_active": true, "kinetic_energy": "O 98%"}, {"frequency_cm-1": 279, "symmetry": "B2 (∥ b)", "relative_intensity": 42, "raman_active": true, "kinetic_energy": "Ta 75%, O 21%"}, {"frequency_cm-1": 284, "symmetry": "B1 (∥ a)", "relative_intensity": 13, "raman_active": true, "kinetic_energy": "O 96%"}, {"frequency_cm-1": 287, "symmetry": "A1 (∥ c)", "relative_intensity": 48, "raman_active": true, "kinetic_energy": "O 85%"}, {"frequency_cm-1": 288, "symmetry": "A2", "relative_intensity": null, "raman_active": true, "kinetic_energy": "O 64%, Ta 36%"}, {"frequency_cm-1": 362, "symmetry": "A1 (∥ c)", "relative_intensity": 50, "raman_active": true, "kinetic_energy": "O 71%, Ta 28%"}, {"frequency_cm-1": 432, "symmetry": "B2 (∥ b)", "relative_intensity": 21, "raman_active": true, "kinetic_energy": "O 100%"}, {"frequency_cm-1": 457, "symmetry": "B1 (∥ a)", "relative_intensity": 27, "raman_active": true, "kinetic_energy": "O 99%"}, {"frequency_cm-1": 482, "symmetry": "A1 (∥ c)", "relative_intensity": 1, "raman_active": true, "kinetic_energy": "O 98%", "motion": "stretches Zn–O"}, {"frequency_cm-1": 502, "symmetry": "A1 (∥ c)", "relative_intensity": 8, "raman_active": true, "kinetic_energy": "O 98%"}, {"frequency_cm-1": 503, "symmetry": "B2 (∥ b)", "relative_intensity": 20, "raman_active": true, "kinetic_energy": "O 99%", "motion": "stretches Ta–O"}, {"frequency_cm-1": 548, "symmetry": "B1 (∥ a)", "relative_intensity": 100, "raman_active": true, "kinetic_energy": "O 100%", "motion": "stretches Ta–O"}, {"frequency_cm-1": 627, "symmetry": "A1 (∥ c)", "relative_intensity": 71, "raman_active": true, "kinetic_energy": "O 99%", "motion": "stretches Ta–O"}, {"frequency_cm-1": 632, "symmetry": "A2", "relative_intensity": null, "raman_active": true, "kinetic_energy": "O 98%", "motion": "stretches Ta–O"}, {"frequency_cm-1": 639, "symmetry": "B2 (∥ b)", "relative_intensity": 27, "raman_active": true, "kinetic_energy": "O 100%", "motion": "stretches Ta–O"}, {"frequency_cm-1": 935, "symmetry": "B2 (∥ b)", "relative_intensity": 7, "raman_active": true, "kinetic_energy": "O 100%", "motion": "stretches Ta–O"}]}, "structure": {"cell": {"a": 5.625, "b": 7.483, "c": 5.152}, "sites": [["Zn", "2a", 0, 0, 0], ["Ta", "4d", 0, 0.2562, 0.468], ["O", "2a", 0, 0, 0.6196], ["O", "2b", 0, 0.5, 0.352], ["O", "8e", 0.2277, 0.1842, 0.1815]], "relaxed_in": "r²SCAN", "starting_structure": "a calculated one from the Alexandria database"}, "ground_state": {"method": "r²SCAN", "program": "dft", "energy_above_hull_meV_per_atom": 47, "magnetic_order": "none"}, "notes_on_the_results": {"notes": ["The second strongest line, at 145 cm⁻¹, is 81% as strong as the strongest, so a small error could make them change places.", "The Born charges, as means over directions and each element's atoms, are 2.36 for Zn, 7.70 for Ta and −2.96 for O. A line's dipole needn't follow from the mean Born charges, since their principal values run from −6.32 to −1.23 for O.", "The remaining notes are on the crystal's structure and ground state.", "The crystal lies 47 meV per atom above another structure of this formula, a measured one (COD 2002311) in space group Pbcn."]}, "run_times": {"this_property": ["r²SCAN DFPT Γ-point phonons, permittivity and Born charges with their ground state (9 atoms, 75 k-points, further k-points of its own for the field's response): 25 s on 16 vCPUs (Intel Xeon).", "r²SCAN DFPT Γ-point phonons with their ground state (9 atoms, 7×7×7 k-mesh): 43 s on 16 vCPUs (Intel Xeon).", "Together these used 18 vCPU-minutes."]}}